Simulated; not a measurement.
{"formula": "Sr4PtO6", "space_group": "R-3c", "property": "electronic permittivity and Born charges", "method": {"name": "HSE06 perturbation theory, with the ions held, on the structure from r²SCAN", "program": "dft", "known_error": "In our tests of HSE06 on 19 crystals without moments, the electronic permittivity was typically 2% from the measured one, and at worst 35% too low."}, "notes": ["The indices and the reflectance, at normal incidence, hold well below the gap and above the vibrations, and the polarisability is by Clausius and Mossotti's relation. A single permittivity is a mean over directions, and the single index and the reflectance follow from the mean electronic permittivity. The principal indices are listed lowest first, and the birefringence is their spread.", "Tensors have x along a and y in the plane of a and b, and a Born tensor is that of the atom at its site's listed position, with a row for each direction of the field. An element's sites are numbered in the structure's order.", "The structure's stability wasn't tested in HSE06.", "The values leave out spin–orbit coupling.", "The remaining notes are on the crystal's structure and ground state.", "In our tests on compounds of Rh, Ir, Pd, Pt or Au with oxygen or a halogen, the gap in r²SCAN was typically 30 to 50% narrower than HSE06's, which may itself be too wide."], "values": {"electronic_permittivity": 4.02, "refractive_index": 2.0, "principal_refractive_indices": [1.986, 1.986, 2.041], "birefringence": 0.055, "reflectance_below_the_gap": 0.112, "electronic_polarisability_Å3_per_formula_unit": 19.6, "electronic_permittivity_tensor": [[3.94, 0, 0], [0, 3.94, 0], [0, 0, 4.16]], "born_charges_e": [{"site": "Sr1", "mean": 2.43, "tensor": [[1.7, 0, 0], [0, 1.7, 0], [0, 0, 3.9]]}, {"site": "Sr2", "mean": 2.6, "tensor": [[2.49, 0, 0], [0, 2.96, 0.53], [0, 0.42, 2.35]]}, {"site": "Pt", "mean": 2.18, "tensor": [[2.14, -0.02, 0], [0.02, 2.14, 0], [0, 0, 2.27]]}, {"site": "O", "mean": -2.07, "tensor": [[-1.69, 0.4, -0.28], [0.31, -2.31, 0.62], [-0.27, 0.59, -2.2]]}]}, "structure": {"cell": {"a": 9.749, "c": 11.913}, "sites": [["Sr", "6a", 0, 0, 0.25], ["Sr", "18e", 0.368, 0, 0.25], ["Pt", "6b", 0, 0, 0], ["O", "36f", 0.0272, 0.1852, 0.4]], "relaxed_in": "r²SCAN", "starting_structure": "a measured one from the Crystallography Open Database"}, "ground_state": {"method": "r²SCAN", "program": "dft", "energy_above_hull_meV_per_atom": 0, "magnetic_order": "none"}, "run_times": {"this_property": ["HSE06 single point (22 atoms, 3×3×3 k-mesh): 18 s on 16 vCPUs (AMD EPYC).", "HSE06 DFPT permittivity and Born charges with their ground state (22 atoms, 3×3×3 k-mesh, 4×4×4 k-mesh for the field's response in a reduced basis, 2×2×2 k-mesh for the exact exchange in that response): 24 min on 32 vCPUs (AMD EPYC).", "Together these used 13 vCPU-hours."]}}